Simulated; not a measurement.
{"property": "segregation of a dopant, solute or vacancy to a planar fault", "host": "Au", "host_structure": "fcc", "fault": "coherent twin boundary on (1 1 1)", "guest": "Pd on a site of Au", "series": ["Guests on sites of Au at the coherent twin boundary on (1 1 1) in fcc Au"], "definition": "A segregation energy is that of the cell with the guest at a site, less that with it at the reference, 7.2 Å from the fault's middle. A negative one means that the fault binds the guest.", "method": "r²SCAN in VASP 6.6.1, with plane waves and PAW, in a fixed periodic cell of 168 sites, in which the faults lie 17 Å apart and the guest 10.1 Å from its images. The learned potential PET-MAD, which knows no charge, relaxed 12 starts, with the guest or its neighbours pushed off each site. r²SCAN relaxed every atom, from each ideal site, with no shake to break a start's symmetry. It took the PAW files Au and Pd, and our own optimiser moved the atoms. Any Bader charges are critic2's, on VASP's grid, and any moments are within the PAW spheres. The plane waves had a cutoff of 350 eV, with Gaussian smearing of 0.2 eV, and energies are taken to zero width. It was relaxed on 4×4×1 k-points, and its energy is on 6×6×2. Each final structure was run with and without spin, on the coarser mesh, and the lower state kept. PBEsol and RPBE repeated the main sites as single points on r²SCAN's structures, at 350 and 350 eV. The structures were scaled by 0.989 for PBEsol and 1.017 for RPBE, which brings the pure host to that functional's own volume. There is no spin–orbit coupling, and no vibration or temperature. Neighbours are listed out to 3.56 Å, or to 1.22 times the nearest one's distance if that is more. The clean fault's and the perfect crystal's values are from smaller cells, with their own meshes and cutoffs.", "known_errors": "No segregation energy has been checked directly. The changes that they imply in an intrinsic fault's energy missed their check against four measured alloys of Cu and Ag, with 5 to 10% of solute: all fell, as measured, but the median error was 75% (8 mJ/m²), and the three of Cu fell too far. Wider or longer cells, or denser k-meshes, moved the energies of ten substitutional solutes in nonmagnetic elemental metals by 0.005 eV (5%) on average, and at most by 0.02. Larger cells weren't tried in compounds. A search with three times the starts and no symmetry changed one of 13 cases drawn at random, none of them an interstitial, by over 0.01 eV. That was Ni in TiN, by 0.06, which can leave its site in several directions. A metal's expansion is an estimate, corrected by the finer mesh's stress and a guessed stiffness, and can differ by 0.05 Å from its relaxed structure's. Any checks and tests that are quoted were made in another program, our DFT code, on like cells. On six nonmagnetic solutes in metals, the two programs' segregation energies differed on average by 0.005 eV (6%) in r²SCAN, and 0.006 (9%) in PBEsol and RPBE.", "segregation_energy_on_the_site_nearest_the_fault's_middle_eV": {"r2SCAN": 0.037, "PBEsol": 0.04, "RPBE": 0.03}, "agreement": "The methods agree on the sign. They span 0.01, or 28% of their mean size.", "lowest_site_near_the_fault": {"height_ang": -2.39, "segregation_energy_eV": {"r2SCAN": 0.02, "PBEsol": 0.024, "RPBE": 0.017}}, "sites": [{"height_ang": 0.0, "segregation_energy_eV": {"r2SCAN": 0.037, "PBEsol": 0.04, "RPBE": 0.03}, "r2SCAN": {"without_the_guest": {"stacking": "hexagonal", "neighbours_ang": "6 Au at 2.918, 6 Au at 2.928"}, "neighbours_ang": "6 Au at 2.895, 6 Au at 2.902", "move_off_the_site_ang": 0.0, "bader_charge_e": 0.1, "segregation_on_the_coarser_mesh_eV": 0.024}}, {"height_ang": -2.39, "segregation_energy_eV": {"r2SCAN": 0.02, "PBEsol": 0.024, "RPBE": 0.017}, "r2SCAN": {"without_the_guest": {"stacking": "cubic", "neighbours_ang": "9 Au at 2.918, 3 Au at 2.928"}, "neighbours_ang": "3 Au at 2.891, 6 Au at 2.896, 3 Au at 2.906", "move_off_the_site_ang": 0.0, "bader_charge_e": 0.1, "segregation_on_the_coarser_mesh_eV": 0.012}}, {"height_ang": -4.78, "segregation_energy_eV": {"r2SCAN": 0.004}, "r2SCAN": {"without_the_guest": {"stacking": "cubic", "neighbours_ang": "12 Au at 2.918"}, "neighbours_ang": "12 Au at 2.895", "move_off_the_site_ang": 0.0, "bader_charge_e": 0.1, "segregation_on_the_coarser_mesh_eV": 0.002}}, {"height_ang": -7.16, "role": "the reference", "stands_at_eV": 0.0, "r2SCAN": {"without_the_guest": {"stacking": "cubic", "neighbours_ang": "12 Au at 2.918"}, "neighbours_ang": "12 Au at 2.895", "move_off_the_site_ang": 0.0, "bader_charge_e": 0.1}}], "change_in_the_fault's_energy_for_each_percent_of_those_sites_mJ_per_m2": {"about": "It's an estimate for dilute guests spread at random, with no segregation. One part sums the energies on the 3 atomic planes of Au nearest the fault, and is uncertain by about 0.3, from the reference alone. The other is from the clean fault's energies in our DFT code under biaxial strains of ±2%, as each per cent changes the lattice by −0.05%, taken as alike along all axes.", "r2SCAN": 1.3, "its_parts": {"from_the_sites": 1.7, "from_the_lattice": -0.4}}, "relaxation_volume_at_the_reference_from_the_cell's_pressure_r2SCAN_ang3": -2.6, "clean_fault_r2SCAN": {"energy_mJ_per_m2": 14.7, "expansion_along_the_normal_ang": 0.02, "volume_for_each_site_ang3": 17.6}, "perfect_crystal_r2SCAN": {"space_group": "Fm-3m (225)", "unstrained_cell_to_which_the_indices_refer": {"a_ang": 4.127, "b_ang": 4.127, "c_ang": 4.127, "alpha": 90.0, "beta": 90.0, "gamma": 90.0}, "bulk_modulus_at_fixed_shape_and_sites_GPa": 155}, "structures_r2SCAN": {"about": "The atoms are those nearest the guest, in Å from it, with z along the fault's normal.", "cell_ang": [[8.754, -5.054, 0.0], [0.0, 10.108, 0.0], [0.0, 0.0, 33.417]], "at_a_height_of_0.0_ang": ["Pd 0.000 0.000 0.000", "Au 1.445 2.509 0.000", "Au 2.895 -0.002 0.000", "Au -1.450 -2.506 0.000", "Au 1.450 -2.506 0.000", "Au -2.895 -0.002 0.000", "Au -1.445 2.509 0.000", "Au 1.447 0.836 -2.373", "Au 1.447 0.836 2.373", "Au 0.000 -1.671 -2.373", "Au 0.000 -1.671 2.373", "Au -1.447 0.836 -2.373", "Au -1.447 0.836 2.373", "Au -2.921 -1.686 -2.390", "Au -2.921 -1.686 2.390", "Au 2.921 -1.686 -2.390", "Au 2.921 -1.686 2.390", "Au 0.000 3.373 -2.390", "Au 0.000 3.373 2.390", "Au 2.913 3.367 -2.387", "Au 2.913 3.367 2.387", "Au 4.372 0.840 -2.387", "Au 4.372 0.840 2.387", "Au 4.375 2.526 0.000", "Au -1.459 -4.206 -2.387", "Au -1.459 -4.206 2.387", "Au 1.459 -4.206 -2.387", "Au 0.000 -5.052 0.000", "Au 1.459 -4.206 2.387", "Au -4.372 0.840 -2.387"], "at_the_reference": ["Pd 0.000 0.000 0.000", "Au 1.448 0.836 -2.362", "Au 0.000 -1.672 -2.362", "Au -1.448 0.836 -2.362", "Au -1.447 -0.836 2.363", "Au 1.447 -0.836 2.363", "Au 0.000 1.671 2.363", "Au 1.448 2.508 0.001", "Au 2.896 0.000 0.001", "Au -1.448 -2.508 0.001", "Au 1.448 -2.508 0.001", "Au -2.896 0.000 0.001", "Au -1.448 2.508 0.001", "Au -2.918 -1.685 -2.378", "Au 2.918 -1.685 -2.378", "Au 0.000 3.370 -2.378", "Au 2.918 1.685 2.380", "Au 0.000 -3.370 2.380", "Au -2.918 1.685 2.380", "Au -1.458 -0.842 -4.757", "Au 1.458 -0.842 -4.757", "Au 0.000 1.684 -4.757", "Au 1.458 0.842 4.759", "Au 2.915 3.367 -2.377", "Au 4.374 0.841 -2.377", "Au -1.459 -4.208 -2.377", "Au 0.000 -1.684 4.759", "Au 1.459 -4.208 -2.377", "Au -4.374 0.841 -2.377", "Au -2.915 3.367 -2.377"]}, "run_times": ["r²SCAN relaxation of the perfect crystal, in VASP (1 atoms): 424 s on 16 vCPUs (AMD EPYC).", "r²SCAN relaxation of a fault, with single points of it and of the perfect crystal, in VASP (14 atoms): 2,223 s on 32 vCPUs (AMD EPYC).", "a search of a guest's sites and forms on the learned potential PET-MAD (168 atoms): 41 s on 16 vCPUs (AMD EPYC).", "r²SCAN runs of the wide cell without a guest, in VASP, 2 runs (168 atoms): 3,884 to 20,557 s each on 32 vCPUs (AMD EPYC, Intel Xeon).", "r²SCAN relaxation and single point of a guest at one site, in VASP, 4 runs (168 atoms): 16,489 to 17,603 s each on 32 vCPUs (AMD EPYC).", "PBEsol search for the perfect crystal's volume, in VASP (1 atoms): 59 s on 16 vCPUs (Intel Xeon).", "PBEsol single points on r²SCAN's structures, in VASP, 3 runs (168 atoms): 6,244 to 7,935 s each on 32 vCPUs (AMD EPYC).", "RPBE search for the perfect crystal's volume, in VASP (1 atoms): 77 s on 16 vCPUs (Intel Xeon).", "RPBE single points on r²SCAN's structures, in VASP, 3 runs (168 atoms): 5,695 to 8,271 s each on 32 vCPUs (AMD EPYC, Intel Xeon)."]}